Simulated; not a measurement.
{"formula": "Y2Fe5B4", "space_group": "Fmmm", "property": "orbital make-up of the electronic states", "method": {"name": "r²SCAN, with Löwdin's projections of the states", "program": "our DFT code", "known_error": "In our tests on 61 crystals, our DFT code and VASP agreed within 0.05 eV on a centre and 1 point on a share nine times in ten, but another choice of orbitals often changes a share by 10 to 60% of itself, and typically moves a centre by 0.1 eV, or by 0.3 for an early metal's d and 0.7 for a metal's p."}, "notes": ["Our DFT code projects the states on free atoms' orbitals, made orthogonal by Löwdin's method, and our own script averages over energy, so counts and shares are approximate.", "A shell's centre is the mean energy of the middle 80% of its filled states, over all its element's atoms, and its marks are the means around their 10% and 90% points. Its count includes its share of the bonds, so a formally empty shell has one too.", "Energies are from the Fermi level, and states are counted down to −12 eV, or −17 for Y 4d and B 2p. A shell may have gaps between its marks, so its centre is a mean and needn't be a level. Weight in a distant band can pull a mark far out, and the centre too.", "Densities of states are of both spins, and are converged to about 5%, except beside narrow peaks and in dips. Those at the Fermi level are averaged over about 0.1 eV, so beside a steep edge they take in its tail.", "The rest of the states lies in shells that aren't named, such as most elements' outer s, or in no orbital, as between the atoms. Most metals' empty p shells aren't projected on, so their neighbours' counts and shares take in part of that weight.", "The d shell of Y is wide enough to take in part of the neighbours' states, so its weight in the filled states and at the Fermi level can be too high.", "The remaining notes are on the crystal's structure and ground state.", "r²SCAN puts the magnetic metals Cr, Fe and Co too low in energy beside many of their compounds, so one that has been made can seem unstable, most of all where that element is among its competing phases.", "r²SCAN can give a metal moments that are too large, or that the real one lacks, and can choose the wrong order."], "caution": "The crystal's structure or ground state is in some doubt; see the notes after the results.", "structure": {"cell": {"a": 5.105, "b": 9.426, "c": 10.877}, "sites": [["Y", "8i", 0, 0, 0.3504], ["Fe", "4a", 0, 0, 0], ["Fe", "8e", 0.25, 0.25, 0], ["Fe", "8f", 0.25, 0.25, 0.25], ["B", "16m", 0, 0.1577, 0.1356]], "relaxed_in": "r²SCAN", "starting_structure": "a calculated one from the Open Quantum Materials Database"}, "values": {"filled_shells": {"Y 4d": {"electrons_per_atom": 2.1, "centre_eV": -2.97, "lower_mark_eV": -7.5, "upper_mark_eV": -0.5}, "Fe 3d": {"electrons_per_atom": 6.8, "centre_eV": -2.52, "lower_mark_eV": -4.8, "upper_mark_eV": -0.7}, "B 2p": {"electrons_per_atom": 2.7, "centre_eV": -3.43, "lower_mark_eV": -5.8, "upper_mark_eV": -1.4}}, "states_at_the_fermi_level_per_eV_per_atom": 0.28, "mean_states_per_eV_per_atom_in_ranges_from_the_fermi_level": {"−1.5 to 0 eV": 0.74, "−0.3 to 0 eV": 0.36, "0 to 0.3 eV": 0.34, "0 to 1.5 eV": 0.62}, "shares_at_the_fermi_level_percent": {"Fe 3d": 65, "Y 4d": 18, "B 2p": 11, "the rest": 7}, "states_at_the_fermi_level_per_eV_per_atom_of_its_element": {"Y 4d": 0.28, "Fe 3d": 0.4, "B 2p": 0.082}}, "ground_state": {"method": "r²SCAN", "program": "our DFT code", "energy_above_hull_meV_per_atom": 55, "magnetic_order": "ferrimagnetic", "kind_of_order_is_decided_in_this_method": false}, "notes_on_the_results": {"notes": ["Within 1.5 eV of the Fermi level the density of states, per eV and atom and averaged over about 0.1 eV, is highest (1.04) at the lower end of that range. Within 1.5 eV of the Fermi level it is lowest (0.28) at the Fermi level.", "The remaining notes are on the crystal's structure and ground state.", "The magnetic order is undecided, since the lowest states are too close to rank with confidence."]}, "run_times": {"this_property": ["Our DFT code, r²SCAN single point with density of states (11 atoms, 9×9×9 k-mesh, 16×16×16 k-mesh for the density of states, spin-polarised): 86 s on 16 vCPUs (AMD EPYC)."]}}